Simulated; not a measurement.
{"formula": "CsSnI3", "space_group": "Pnma", "property": "the gap and the moments in HISS, a hybrid with two range separations", "method": {"name": "a middle-range hybrid, starting from the crystal as relaxed in r²SCAN+rVV10", "program": "dft", "run_in": "HISS", "in_general": "HISS has exact exchange only at middle range (Lucero et al., 2012). Spin–orbit coupling and zero-point motion are left out. Allowing for those, in our tests it usually beat HSE06 in main-group semiconductors above 1.5 eV (tetrahedral ones mostly within 0.3), copper and silver halides, and wide-gap ionic crystals, though there it stays too narrow. Narrower gaps were too wide, and transition-metal oxides' by up to 3 eV. The DFT code gives the levels and the moments, and our own scripts find the band edges among them.", "caveats": ["Spin–orbit coupling, which is left out, may narrow this gap. In our tests on 207 iodides, pooled over methods from PBE and r²SCAN to hybrids and G₀W₀, it took 0.2 eV off the gap in the median, and up to 0.5.", "The authors of HISS fitted its three parameters partly to the band gaps of a small set of solids, and this crystal may have been among them.", "Two forms have this group. This is the yellow one, and the black perovskite is calculated apart."]}, "notes": ["The DFT code calculated the crystal as relaxed in r²SCAN+rVV10, with no atom moved, in HISS, which has exact exchange only at middle range, on PBE: at most 36%, where two electrons are 0.8 Å apart, and none where they meet or are far apart."], "structure": {"cell": {"a": 10.393, "b": 4.711, "c": 17.707}, "sites": [["Cs", "4c", 0.0856, 0.25, 0.1694], ["Sn", "4c", 0.3442, 0.25, 0.9383], ["I", "4c", 0.204, 0.25, 0.791], ["I", "4c", 0.3349, 0.25, 0.4993], ["I", "4c", 0.4678, 0.25, 0.1183]], "relaxed_in": "r²SCAN+rVV10", "starting_structure": "a measured one from the Crystallography Open Database"}, "values": {"band_gap_by_HISS_in_eV": 2.87, "excess_of_the_least_direct_gap_over_the_band_gap_by_HISS_in_eV": 0.08}, "notes_on_the_results": {"notes": ["Band gap (HISS): 2.87 eV, indirect, from a point near k = (0, 0.17, 0) to a point near k = (0.46, 0, 0). The least direct gap is 2.95 eV, at a point near k = (0.34, 0, 0). Spin–orbit coupling, which is left out, may narrow this gap. In our tests on 207 iodides, pooled over methods from PBE and r²SCAN to hybrids and G₀W₀, it took 0.2 eV off the gap in the median, and up to 0.5. r²SCAN+rVV10's own gap is 2.30 eV, and its least direct gap is 2.37 eV. Here k is in the reciprocal axes of the conventional cell."]}, "run_times": {"this_calculation": ["HISS single point with band energies (20 atoms, 10 k-points, bands at 10 k-points): 6.0 min on 32 vCPUs (AMD EPYC)."]}}